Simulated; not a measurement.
{"formula": "CoHC5O4", "space_group": "C2/m", "property": "Bader charges", "method": {"name": "r²SCAN, with Bader's analysis of the density", "program": "our DFT code", "known_error": "In our tests on over 100 crystals, our DFT code's and VASP's mean charges of an element differed by 0.01 e in the median, and by about 0.3 e at most, in perchlorates, where our DFT code's match a calculation with all the electrons."}, "notes": ["Sites are numbered by element in the order of the structure's list, and are given only where an element's atoms differ by 0.05 e or more.", "A Bader charge is not an oxidation state: in a salt it's usually smaller, and in an alloy it also counts how the atoms share the space.", "Our own script averages the atoms' charges, and gives any maximum of the density on a bond between two like atoms of a non-metal or metalloid to those atoms.", "The remaining notes are on the crystal's structure and ground state.", "r²SCAN can choose the wrong magnetic order, or give one to a crystal that really has none."], "caution": "The crystal's structure or ground state is in some doubt; see the notes after the results.", "values": {"mean_charges_e": {"Co": 1.49, "H": 0.11, "C": 0.69, "O": -1.26}, "charges_of_unlike_sites_e": {"C1": 0.0, "C2": 0.01, "C3": 1.71}, "mean_basin_volumes_Å3": {"Co": 9.4, "H": 5.8, "C": 7.7, "O": 13.5}}, "structure": {"cell": {"a": 6.102, "b": 17.341, "c": 4.578, "beta": 115.74}, "sites": [["Co", "4g", 0, 0.2091, 0], ["H", "4i", 0.1867, 0, 0.4387], ["C", "4i", 0.3257, 0, 0.686], ["C", "8j", 0.0902, 0.4295, 0.1606], ["C", "8j", 0.212, 0.3592, 0.3518], ["O", "8j", 0.206, 0.1353, 0.3463], ["O", "8j", 0.2405, 0.2993, 0.2092]], "relaxed_in": "r²SCAN", "starting_structure": "a measured one from the Crystallography Open Database"}, "ground_state": {"method": "r²SCAN", "program": "our DFT code", "energy_above_hull_meV_per_atom": 165, "magnetic_order": "ferromagnetic", "kind_of_order_is_decided_in_this_method": false}, "notes_on_the_results": {"notes": ["The remaining notes are on the crystal's structure and ground state.", "The magnetic order is undecided, since the lowest states are too close to rank with confidence.", "The gap depends on the order: in r²SCAN and on the same k-points, another state, with opposed spins and no net moment, has a gap that is 0.14 eV wider.", "Without a U, the gap in r²SCAN of a compound with moments on an open d shell can be several times too narrow."]}, "run_times": {"this_property": ["Our DFT code, r²SCAN single point with Bader charges (22 atoms, 192 k-points, spin-polarised): 39 s on 16 vCPUs (AMD EPYC)."]}}